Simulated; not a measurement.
{"formula": "C14H10Cl2N2", "space_group": "P2_1/c", "property": "band gap", "method": {"name": "HSE06, without phonons or spin–orbit coupling, but for the values that name the coupling", "program": "dft", "known_error": ""}, "notes": ["Coordinates of k are in the reciprocal axes of the conventional cell."], "values": {"band_gap_eV": 2.92, "gap_type": "indirect", "valence_top_at": "Γ", "conduction_bottom_at": "zone-boundary point k = (0.5, 0, 0)", "least_direct_gap_eV": 3.14, "least_direct_gap_at": "Γ", "band_gap_with_spin_orbit_eV": 2.92}, "structure": {"cell": {"a": 3.769, "b": 13.37, "c": 11.616, "beta": 92.89}, "sites": [["C", "4e", 0.0212, 0.1472, 0.1214], ["C", "4e", 0.0222, 0.2442, 0.0804], ["C", "4e", 0.1673, 0.1262, 0.2311], ["C", "4e", 0.1698, 0.1773, 0.6473], ["C", "4e", 0.1707, 0.0757, 0.6036], ["C", "4e", 0.316, 0.2019, 0.2996], ["C", "4e", 0.3158, 0.2012, 0.7575], ["H", "4e", 0.0895, 0.7384, 1.0049], ["H", "4e", 0.095, 0.5878, 0.4316], ["H", "4e", 0.1655, 0.0505, 0.264], ["H", "4e", 0.3361, 0.02, 0.649], ["H", "4e", 0.4309, 0.1852, 0.3848], ["N", "4e", 0.0216, 0.55, 0.9865], ["Cl", "4e", 0.4932, 0.1078, 0.8477]], "relaxed_in": "r²SCAN+rVV10", "starting_structure": "a measured one from the Crystallography Open Database"}, "ground_state": {"method": "r²SCAN+rVV10", "program": "dft", "energy_above_hull_meV_per_atom": 355, "band_gap_eV": 2.23, "magnetic_order": "none"}, "notes_on_the_results": {"notes": ["Spin–orbit coupling doesn't change the gap in r²SCAN on this structure, and so is taken not to change HSE06's.", "The remaining notes are on the crystal's structure and ground state.", "Its volume ends 9% smaller than in the measured structure from which it began. The calculation leaves out thermal and zero-point expansion."]}, "run_times": {"this_property": ["HSE06 single point with band energies (56 atoms, 20 k-points, bands at 6 k-points): 42 s on 32 vCPUs (Intel Xeon).", "r²SCAN single point, 2 runs (56 atoms): 9 s (16 k-points) and 41 s (90 k-points) on 16 vCPUs (Intel Xeon).", "r²SCAN single point with band energies, 2 runs (56 atoms, 16 k-points): 11 s (bands at 14 k-points) and 37 s (bands at 87 k-points) on 16 vCPUs (Intel Xeon).", "r²SCAN+SOC single point with band energies (56 atoms, 16 k-points, with a search for the band edges over many further k-points): 45 s on 16 vCPUs (Intel Xeon).", "Together these used 61 vCPU-minutes.", "Of these, the runs added for a study of the band edges with spin–orbit coupling (methods run: r²SCAN, r²SCAN+SOC) used 38 vCPU-minutes.", "A calculation may also rest on runs that weren't added for it."]}}